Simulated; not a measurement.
{"formula": "Ta2Ru3Sn2", "space_group": "R3m", "property": "band gap", "method": {"name": "HSE06, without phonons or spin–orbit coupling, but for the values that name the coupling", "program": "dft"}, "notes": ["The change that spin–orbit coupling makes to the gap is from HSE06 made self-consistent with it.", "Coordinates of k are in the reciprocal axes of the conventional cell."], "values": {"band_gap_eV": 0.9, "gap_type": "indirect", "valence_top_at": "Γ", "conduction_bottom_at": "zone-boundary point k = (0, 0.5, 1)", "least_direct_gap_eV": 1.55, "least_direct_gap_at": "Γ", "band_gap_with_spin_orbit_eV": 0.84, "least_direct_gap_with_spin_orbit_eV": 1.42}, "structure": {"cell": {"a": 4.431, "c": 21.524}, "sites": [["Ta", "3a", 0, 0, 0], ["Ta", "3a", 0, 0, 0.4939], ["Ru", "3a", 0, 0, 0.1239], ["Ru", "3a", 0, 0, 0.6198], ["Ru", "3a", 0, 0, 0.8724], ["Sn", "3a", 0, 0, 0.254], ["Sn", "3a", 0, 0, 0.743]], "relaxed_in": "r²SCAN", "starting_structure": "a calculated one from the Open Quantum Materials Database"}, "ground_state": {"method": "r²SCAN", "program": "dft", "energy_above_hull_meV_per_atom": 0, "band_gap_eV": 0.49, "band_gap_with_spin_orbit_eV": 0.46, "magnetic_order": "none"}, "notes_on_the_results": {"on_the_method": {"known_error": "In our tests on 13 compounds of Ru, Rh or Os without moments, to which it gave under 2.3 eV, HSE06's gap was always wider than the measured one, by 0.35 eV on average."}}, "run_times": {"this_property": ["HSE06 single point with band energies (7 atoms, 108 k-points, bands at 6 k-points): 18 s on 16 vCPUs (AMD EPYC).", "HSE06 single point (7 atoms, 32 k-points): 9 s on 16 vCPUs (AMD EPYC).", "HSE06+SOC single point (7 atoms, 32 k-points): 33 s on 16 vCPUs (AMD EPYC).", "Together these used 16 vCPU-minutes."]}}